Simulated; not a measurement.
{"formula": "BaAu2Zn2In", "space_group": "P-3m1", "property": "plasma frequency and Fermi velocity", "method": {"name": "r²SCAN", "program": "The DFT code and BoltzTraP2 26.3.1", "known_error": "In our tests on 28 metals, its plasma frequencies missed the measured ones by 13% in the median and were mostly too high, most of all in the magnets Fe and FeSn, at 1.7 and 2.6 times the measured."}, "notes": ["BoltzTraP2 interpolated the bands from 202 irreducible k-points. The sums over the Fermi surface are at 300 K, without spin–orbit coupling. The plasma frequency is Drude's, unscreened. All electrons are taken to have one mean free path λ, which isn't calculated. Correlations that make electrons heavier are left out."], "values": {"plasma_frequency_eV": 5.43, "rms_fermi_velocity_1e5_m_per_s": 7.87, "resistivity_times_mean_free_path_1e-16_ohm_m2": 15.3, "lowest_plasma_frequency_eV": 1.46, "highest_plasma_frequency_eV": 6.57, "resistivity_times_mean_free_path_along_best_axis_1e-16_ohm_m2": 10.7, "resistivity_times_mean_free_path_along_worst_axis_1e-16_ohm_m2": 111}, "structure": {"cell": {"a": 4.517, "c": 7.824}, "sites": [["Ba", "1a", 0, 0, 0], ["Au", "2d", "1/3", "2/3", 0.3094], ["Zn", "2d", "1/3", "2/3", 0.6868], ["In", "1b", 0, 0, 0.5]], "relaxed_in": "r²SCAN", "starting_structure": "a calculated one from the Alexandria database"}, "ground_state": {"method": "r²SCAN", "program": "dft", "energy_above_hull_meV_per_atom": 70, "magnetic_order": "none"}, "notes_on_the_results": {"notes": ["The plasma frequency is 6.57 eV in the ab plane and 1.46 along c, with a root mean square of 5.43. On their own k-mesh, these sums have 0.42 states per eV and atom at the Fermi level.", "The resistivity times λ is 10.7 × 10⁻¹⁶ Ω m² in the ab plane and 111 along c, with a harmonic mean of 15.3."]}, "run_times": {"this_property": ["r²SCAN single point with band energies, 2 runs (6 atoms, 375 k-points): 16 s (bands at 72 k-points) and 18 s (bands at 202 k-points) on 4 vCPUs (AMD EPYC).", "r²SCAN single point with band energies (6 atoms, 375 k-points, bands at 320 k-points): 11 s on 16 vCPUs (AMD EPYC).", "BoltzTraP2, band interpolation and Boltzmann transport, 2 runs (6 atoms, 5 bands): 8 s (72 irreducible k-points) and 8 s (202 irreducible k-points) on 4 vCPUs (AMD EPYC).", "Together these used 6.3 vCPU-minutes."]}}